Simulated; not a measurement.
{"formula": "BiVO(PO4)", "space_group": "P-1", "property": "magnetocrystalline anisotropy and orbital moments", "method": {"name": "r²SCAN with spin–orbit coupling, in the projected form, by second variation", "program": "dft", "known_error": "On insulators with first-row d³ or high-spin d⁵ ions in our tests, it missed the measured anisotropy by up to 0.35 meV per magnetic atom. On eight of those in the DFT code, second variation missed by up to 0.13 meV, which was half of that crystal's measured value, and gave the wrong sign for one with a tiny anisotropy. r²SCAN has no unique form for spins that can tilt. On 60 random magnets with small cells, in the DFT code but with older PAW data and coarser k-meshes, the spin–orbit part in its multicollinear form, which we trust less, differed from the projected form's by a median of 21%, and had the other sign for 6. In the projected form, second variation came within 10% of self-consistent runs for 56 of the 58 of those that had both."}, "notes": ["Spin–orbit coupling is added to the collinear state by second variation. In r²SCAN the spin moments within atomic spheres are V ±2.23 μB. This calculation leaves out the U, so its moments and gap differ from the ground state's. Without spin–orbit coupling, and on a rough k-mesh, the gap is about 1.0 eV.", "With so heavy an element, second variation can be a third off a self-consistent result.", "The anisotropy is for 0 K, and includes the dipolar energy. We haven't tested the orbital moments against measurements.", "The remaining notes are on the crystal's structure and ground state.", "In our tests on oxides, the gap in r²SCAN with a U missed measured ones by 0.5 eV on average, and was about as often too wide as too narrow.", "With spin–orbit coupling a gap in r²SCAN+U is usually too narrow, so it needn't be nearer the real one than the gap without.", "r²SCAN+U can choose the wrong magnetic order, or give one to a crystal that really has none."], "caution": "Some of these results are doubtful; see the notes after them.", "values": {"anisotropy_constant_MJ_per_m3": 0.24, "anisotropy_energy_meV_per_magnetic_atom": 0.15, "easy_axis": "[1 −0.40 −0.34]", "hard_axis": "[1 0.85 1]", "direction_is_clear_of_the_known_error": false, "orbital_moments_μB": {"spins along [1 −0.40 −0.34]": {"V": -0.05}, "spins along [0.05 1 −0.84]": {"V": -0.031}}}, "structure": {"cell": {"a": 5.34, "b": 6.65, "c": 6.715, "alpha": 110.56, "beta": 106.6, "gamma": 98.07}, "sites": [["Bi", "2i", 0.1093, 0.2748, 0.0474], ["V", "2i", 0.3279, 0.863, 0.7292], ["P", "2i", 0.3383, 0.3198, 0.6181], ["O", "2i", 0.1058, 0.2754, 0.3952], ["O", "2i", 0.2384, 0.168, 0.7249], ["O", "2i", 0.262, 0.9973, 0.0456], ["O", "2i", 0.4022, 0.7215, 0.4199], ["O", "2i", 0.4004, 0.5683, 0.7859]], "relaxed_in": "r²SCAN+U (U = 1 eV on V)", "starting_structure": "a calculated one from the Open Quantum Materials Database"}, "ground_state": {"method": "r²SCAN+U", "program": "dft", "energy_above_hull_meV_per_atom": 67, "magnetic_order": "antiferromagnetic"}, "notes_on_the_results": {"notes": ["In the calculated order, spins are opposed in all of the V–V pairs at 3.24 Å. The real crystal's pattern can be another.", "The easiest direction comes out as [1 −0.40 −0.34]. Spins along [0.05 1 −0.84] cost 0.155 meV per magnetic atom more, and along [1 0.85 1], the hardest, 0.720. The barrier between the first two is K = 0.241 MJ/m³, to within about 0.003 from the k-points and their smearing. In our tests on insulators semilocal functionals have missed by as much as this K, so which direction is easiest is in some doubt.", "In meV per magnetic atom, the energy along [0.05 1 −0.84] less that along [1 −0.40 −0.34] is made of +0.148 from spin–orbit coupling in second variation and +0.007 from the dipolar fields between the atoms (without a sample's shape). Half the change in each element's spin–orbit energy is Bi +0.137, V +0.099, P +0.000, O +0.004. That splits what two elements cause together equally between them, and would add up to the first part if second order were exact. Here the shares add up to +0.241, which is far from it, so they are at best a rough guide to which element causes the anisotropy.", "Orbital moments are means over a site's atoms, projected on orthogonalised (Löwdin) atomic orbitals, in second variation, and positive where parallel to the atom's spin.", "The dipolar part is summed over the spin density of the run without spin–orbit coupling. It leaves out each atom's field on itself, taking an atom to be all the points that lie nearest to it. With touching spheres as the atoms, it would be +0.003 meV per magnetic atom, in place of +0.007.", "In its projected form, r²SCAN sees the spin density only along the direction that is being tested, so a tilt of the spins away from that direction has no exchange field.", "By the DFT code's own check, second variation's spin–orbit part may be off even in sign, through terms of higher order in the coupling or too coarse a k-mesh.", "The finest k-mesh has 384 points, with a smearing of 0.05 eV. The directions are compared by their free energies at that smearing. The PAW data and the cutoff, of 594 eV, are the defaults of the DFT code."]}, "run_times": {"this_property": ["r²SCAN single point (16 atoms, 48 k-points, spin-polarised): 42 s on 4 vCPUs (Intel Xeon).", "NumPy and SciPy, dipolar sum over the spin density: 14 s on 4 vCPUs (Intel Xeon).", "r²SCAN single point with force-theorem magnetic anisotropy, continued from the converged state, 2 runs (16 atoms, 48 k-points, spin-polarised): 82 s and 5.6 min (384-point k-mesh for the non-self-consistent bands) on 4 vCPUs (Intel Xeon).", "Together these used 32 vCPU-minutes."]}}